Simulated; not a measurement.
{"material": "amorphous DyInO₃ on Si", "family": "amorphous insulators on silicon, germanium and other cubic channels", "design": {"channel": "Si", "host": "In", "guest": "Dy", "share": 0.5, "nitrogen": 0}, "what": "one periodic stack of amorphous DyInO₃ and Si(001), with two interfaces", "formula": "Dy23In23O85Si88", "method": "A stack is periodic, with two abrupt interfaces on Si(001), and has no native oxide, interlayer, hydrogen or fixed charge. The insulator has just enough extra anions to take the electrons of the faces' cut bonds. The insulator was melted and quenched between the faces by the learned potential PET-MAD, with every mass set to 25 u, under restraints that keep the channel whole, its back bonds free of anions, the anions apart and the film unpolarised. Then r²SCAN relaxed it for up to about eight steps at one k-point, with the channel's inner planes held, and lined up the two sides by the potentials at their atoms. The insulator's edges are medians over 6 cells of the glass alone, which PET-MAD quenched and r²SCAN relaxed. They are from PBE0 with 1/ε∞ of exact exchange, in one snapshot of PET-MAD's zero-point and 300 K vibrations. The channel's edges are HSE06's at r²SCAN's lattice, with the valence edge raised as spin–orbit coupling raises r²SCAN's. The code is our DFT code, but for the channel's lattice and spin–orbit shift and the glass's ε∞, which are VASP's.", "check_against_measurements": {"summary": "This method failed its check, against internal photoemission from one group on 12 channels and photoemission from seven groups on silicon. Between channels, a change in the insulator's conduction edge over the channel's valence edge was 0.68 eV off (root mean square), where 0.5 was allowed and predicting no change gives 0.70. A change of insulator was 0.69 eV off for electrons, against 0.64, and 0.87 for holes, against 0.92. Without silica, both were about twice as far off as predicting no change. Against internal photoemission, the conduction edges of insulators other than silica lay 0.5 eV too low on silicon, on average, and 0.5 eV too high on germanium. Barriers for holes were 0.7 eV too high on average, and Al₂O₃'s and HfO₂'s on silicon 0.9 to 2.3 eV too high. Nine of the alloy channels weren't compared, SiGe among them. The channel's gap, which the barrier for electrons subtracts, is unchecked, as are the density, the permittivity and the bonds.", "properties": {}}, "known_limit": "Where our DFT code holds a lanthanide's 4f shell in the core, it uses pslibrary's PAW files with an added f projector. That projector was set by agreement with VASP, so a repeat in VASP isn't wholly independent.", "caveats": ["The potential feels no long-range field, and it sets where the ions near the interface end up, and so the interface's dipole. Melting eight pairs again in r²SCAN moved their mean barriers by up to 0.7 eV, and the standard errors leave that out.", "A stack has a gap if r²SCAN gives it over 0.3 eV at its one k-point. The others are averaged in, and the mean is unsound if they are the majority.", "The learned potential treated Dy as Y. DFT has Dy with its 4f shell in the core, so the edges leave out any 4f levels.", "By our own rule, a cell is partly crystallised if its cations' strongest Bragg peak is over half a perfect crystal's. Glassy ones have 0.15 to 0.4 of it, and some lie between.", "The hybrid's gaps of these glasses can miss those of real films by about 2 eV either way. Silica's is 9.9 eV against a measured 8.9 (Afanas'ev and Stesmans, 2000)."], "against_photoemission": "This very pair wasn't compared. This design may miss by another amount.", "this_stack": {"electron_barrier_ev": -0.406, "hole_barrier_ev": 3.124, "r2scan_gap_at_one_k_point_ev": 0.649}, "mean_of_all_stacks": {"electron_barrier_ev": -0.153, "hole_barrier_ev": 2.871, "percent_with_a_gap": 60.0}, "partly_crystallised": false, "strongest_bragg_peak_of_the_cations": 0.27, "mean_atom_of_the_channel_faces": {"bonds_to_insulator_anions": 2.062, "bonds_to_insulator_cations": 0.0, "bonds_along_the_face": 0.0, "share_with_under_four_bonds": 0.0}, "largest_force_left_ev_angstrom": 0.179, "quench_ps": 14.4, "structure_from_learned_potential": {"lattice_angstrom": [[10.88, 0.0, 0.0], [0.0, 10.88, 0.0], [0.0, 0.0, 32.037]], "sites_fractional": [["Si", 0.0334, 0.0266, 0.4323], ["Si", 0.2336, 0.2395, 0.422], ["Si", 0.939, 0.4764, 0.4376], ["Si", 0.2691, 0.7802, 0.4275], ["Si", 0.4843, 0.9822, 0.4225], ["Si", 0.7862, 0.2962, 0.44], ["Si", 0.5408, 0.5314, 0.4233], ["Si", 0.7409, 0.7411, 0.4175], ["Si", 0.116, 0.3848, 0.3843], ["Si", 0.3742, 0.1255, 0.3802], ["Si", 0.1248, 0.8806, 0.3839], ["Si", 0.3756, 0.6278, 0.3855], ["Si", 0.6377, 0.3712, 0.3845], ["Si", 0.8745, 0.1297, 0.3901], ["Si", 0.6255, 0.8795, 0.3787], ["Si", 0.8783, 0.6136, 0.3802], ["Si", 0.9989, 0.2493, 0.3423], ["Si", 0.2487, 0.9997, 0.339], ["Si", 0.0021, 0.7496, 0.3412], ["Si", 0.2503, 0.5005, 0.3418], ["Si", 0.5041, 0.253, 0.3408], ["Si", 0.7571, 0.0073, 0.3413], ["Si", 0.4975, 0.7494, 0.3396], ["Si", 0.7498, 0.4965, 0.3384], ["Si", 0.125, 0.125, 0.2971], ["Si", 0.375, 0.375, 0.2971], ["Si", 0.125, 0.625, 0.2971], ["Si", 0.375, 0.875, 0.2971], ["Si", 0.625, 0.125, 0.2971], ["Si", 0.875, 0.375, 0.2971], ["Si", 0.625, 0.625, 0.2971], ["Si", 0.875, 0.875, 0.2971], ["Si", 0.0, 0.0, 0.2547], ["Si", 0.25, 0.25, 0.2547], ["Si", 0.0, 0.5, 0.2547], ["Si", 0.25, 0.75, 0.2547], ["Si", 0.5, 0.0, 0.2547], ["Si", 0.75, 0.25, 0.2547], ["Si", 0.5, 0.5, 0.2547], ["Si", 0.75, 0.75, 0.2547], ["Si", 0.125, 0.375, 0.2122], ["Si", 0.375, 0.125, 0.2122], ["Si", 0.125, 0.875, 0.2122], ["Si", 0.375, 0.625, 0.2122], ["Si", 0.625, 0.375, 0.2122], ["Si", 0.875, 0.125, 0.2122], ["Si", 0.625, 0.875, 0.2122], ["Si", 0.875, 0.625, 0.2122], ["Si", 0.0, 0.25, 0.1698], ["Si", 0.25, 0.0, 0.1698], ["Si", 0.0, 0.75, 0.1698], ["Si", 0.25, 0.5, 0.1698], ["Si", 0.5, 0.25, 0.1698], ["Si", 0.75, 0.0, 0.1698], ["Si", 0.5, 0.75, 0.1698], ["Si", 0.75, 0.5, 0.1698], ["Si", 0.125, 0.125, 0.1273], ["Si", 0.375, 0.375, 0.1273], ["Si", 0.125, 0.625, 0.1273], ["Si", 0.375, 0.875, 0.1273], ["Si", 0.625, 0.125, 0.1273], ["Si", 0.875, 0.375, 0.1273], ["Si", 0.625, 0.625, 0.1273], ["Si", 0.875, 0.875, 0.1273], ["Si", 0.9962, 0.0029, 0.0825], ["Si", 0.2486, 0.2517, 0.0848], ["Si", 0.9957, 0.5052, 0.0859], ["Si", 0.2504, 0.7508, 0.086], ["Si", 0.4987, 0.0015, 0.0854], ["Si", 0.7494, 0.2488, 0.0811], ["Si", 0.5033, 0.4964, 0.0826], ["Si", 0.7508, 0.7499, 0.0835], ["Si", 0.1148, 0.3742, 0.0453], ["Si", 0.3768, 0.1299, 0.0428], ["Si", 0.1324, 0.8805, 0.0435], ["Si", 0.3695, 0.6211, 0.0432], ["Si", 0.6279, 0.3779, 0.0356], ["Si", 0.8711, 0.1196, 0.035], ["Si", 0.6205, 0.8741, 0.0426], ["Si", 0.8804, 0.6307, 0.0402], ["Si", 0.9826, 0.2749, 0.9974], ["Si", 0.2727, 0.9891, 0.0001], ["Si", 0.0349, 0.7382, 0.0004], ["Si", 0.2208, 0.5123, 0.0032], ["Si", 0.5139, 0.2258, 0.9959], ["Si", 0.7151, 0.0075, 0.9939], ["Si", 0.4715, 0.7694, 0.0025], ["Si", 0.7805, 0.4905, 0.9943], ["O", 0.218, 0.5474, 0.8164], ["O", 0.421, 0.3996, 0.7572], ["Dy", 0.3491, 0.7187, 0.8402], ["In", 0.3246, 0.9031, 0.7707], ["O", 0.2346, 0.5606, 0.5387], ["O", 0.2043, 0.5534, 0.6972], ["Dy", 0.6891, 0.4865, 0.5157], ["O", 0.5733, 0.2812, 0.6605], ["O", 0.9285, 0.6228, 0.8857], ["O", 0.7451, 0.5581, 0.9519], ["O", 0.0652, 0.24, 0.9583], ["O", 0.2775, 0.9764, 0.5385], ["Dy", 0.2672, 0.7652, 0.6804], ["In", 0.9239, 0.3031, 0.7227], ["O", 0.3037, 0.232, 0.6973], ["O", 0.0579, 0.1633, 0.575], ["O", 0.3959, 0.2621, 0.8543], ["O", 0.6703, 0.6148, 0.6359], ["In", 0.0865, 0.0158, 0.538], ["O", 0.5582, 0.0803, 0.8864], ["In", 0.7035, 0.1174, 0.6655], ["In", 0.4744, 0.0894, 0.8285], ["O", 0.6498, 0.7305, 0.7424], ["O", 0.882, 0.2527, 0.7893], ["In", 0.0957, 0.5447, 0.8766], ["O", 0.7687, 0.5524, 0.8154], ["Dy", 0.1875, 0.9264, 0.8969], ["O", 0.8541, 0.8149, 0.6098], ["O", 0.3266, 0.7144, 0.7494], ["O", 0.5326, 0.0471, 0.4657], ["In", 0.1868, 0.5046, 0.597], ["O", 0.114, 0.9567, 0.6393], ["Dy", 0.0425, 0.2105, 0.8334], ["In", 0.5582, 0.8966, 0.9106], ["O", 0.0088, 0.9692, 0.4792], ["O", 0.5189, 0.47, 0.5574], ["O", 0.356, 0.4408, 0.6231], ["O", 0.6366, 0.9686, 0.6249], ["O", 0.7864, 0.4548, 0.4532], ["In", 0.8122, 0.623, 0.5917], ["O", 0.8013, 0.8749, 0.7981], ["O", 0.3755, 0.8812, 0.9912], ["In", 0.3078, 0.3725, 0.8108], ["O", 0.0423, 0.1645, 0.6968], ["O", 0.2353, 0.0407, 0.9544], ["O", 0.4851, 0.5455, 0.6861], ["O", 0.8128, 0.9577, 0.7018], ["Dy", 0.2671, 0.7619, 0.5375], ["In", 0.6689, 0.4487, 0.6742], ["O", 0.521, 0.4822, 0.8984], ["O", 0.8778, 0.3773, 0.9847], ["O", 0.6304, 0.6498, 0.4343], ["O", 0.0062, 0.8113, 0.958], ["O", 0.0044, 0.5582, 0.472], ["O", 0.2379, 0.6953, 0.6139], ["O", 0.4823, 0.897, 0.81], ["O", 0.2155, 0.9446, 0.7195], ["O", 0.2773, 0.4504, 0.9608], ["Dy", 0.1761, 0.1552, 0.6359], ["O", 0.6919, 0.4749, 0.7388], ["O", 0.9808, 0.4908, 0.7359], ["O", 0.7266, 0.9302, 0.9497], ["O", 0.5286, 0.114, 0.5506], ["In", 0.1497, 0.604, 0.7585], ["O", 0.1715, 0.1092, 0.8734], ["O", 0.818, 0.8093, 0.4529], ["O", 0.9993, 0.5887, 0.6079], ["O", 0.9921, 0.9056, 0.8732], ["In", 0.0059, 0.8743, 0.8102], ["In", 0.0477, 0.787, 0.6141], ["In", 0.0185, 0.5335, 0.6715], ["O", 0.7518, 0.2165, 0.7192], ["O", 0.1577, 0.2795, 0.7852], ["Dy", 0.9186, 0.307, 0.6016], ["O", 0.1004, 0.3663, 0.6321], ["In", 0.5115, 0.5836, 0.7501], ["O", 0.1238, 0.3584, 0.8733], ["O", 0.2065, 0.8552, 0.8225], ["O", 0.3635, 0.12, 0.6194], ["O", 0.1277, 0.6232, 0.9883], ["O", 0.3578, 0.0976, 0.7737], ["O", 0.4488, 0.7713, 0.5649], ["O", 0.5125, 0.6312, 0.8133], ["O", 0.5094, 0.7188, 0.9561], ["O", 0.3325, 0.2792, 0.5459], ["O", 0.7929, 0.4272, 0.5711], ["Dy", 0.0114, 0.9393, 0.7002], ["O", 0.1472, 0.1258, 0.4421], ["Dy", 0.8289, 0.629, 0.7597], ["In", 0.6802, 0.0735, 0.5095], ["O", 0.5171, 0.4793, 0.47], ["Dy", 0.7169, 0.5453, 0.8834], ["Dy", 0.956, 0.7391, 0.4942], ["O", 0.7273, 0.2439, 0.4834], ["Dy", 0.6357, 0.8425, 0.683], ["O", 0.207, 0.7444, 0.4714], ["Dy", 0.496, 0.1925, 0.7284], ["Dy", 0.7793, 0.0559, 0.7634], ["Dy", 0.4698, 0.2806, 0.5949], ["Dy", 0.8673, 0.8037, 0.9105], ["O", 0.0647, 0.8234, 0.5491], ["O", 0.3136, 0.2855, 0.4618], ["O", 0.6757, 0.7666, 0.8786], ["O", 0.7972, 0.6561, 0.5286], ["In", 0.64, 0.7811, 0.8119], ["O", 0.3825, 0.8592, 0.8903], ["O", 0.4462, 0.2569, 0.9515], ["In", 0.1863, 0.1405, 0.7416], ["O", 0.0093, 0.7269, 0.7697], ["O", 0.9418, 0.3204, 0.4391], ["In", 0.3386, 0.418, 0.689], ["In", 0.7859, 0.9738, 0.582], ["Dy", 0.371, 0.125, 0.5066], ["Dy", 0.4518, 0.9533, 0.5976], ["O", 0.0076, 0.0335, 0.7728], ["O", 0.3789, 0.8824, 0.4385], ["Dy", 0.2307, 0.2393, 0.9224], ["O", 0.2488, 0.6459, 0.8959], ["O", 0.0456, 0.739, 0.6805], ["In", 0.3964, 0.5769, 0.9316], ["O", 0.823, 0.1392, 0.6165], ["O", 0.5787, 0.022, 0.7109], ["O", 0.6096, 0.1721, 0.7894], ["O", 0.4493, 0.8085, 0.6541], ["O", 0.6177, 0.1202, 0.9842], ["Dy", 0.4728, 0.6204, 0.6103], ["In", 0.5495, 0.2837, 0.8959], ["Dy", 0.7131, 0.3535, 0.798], ["O", 0.7062, 0.3447, 0.8663], ["O", 0.8623, 0.4024, 0.6646], ["Dy", 0.3589, 0.4376, 0.5089]]}, "structure_after_r2scan": {"lattice_angstrom": [[10.88, 0.0, 0.0], [0.0, 10.88, 0.0], [0.0, 0.0, 32.037]], "sites_fractional": [["Si", 0.0367, 0.0163, 0.4329], ["Si", 0.2343, 0.2319, 0.4238], ["Si", 0.9017, 0.5046, 0.443], ["Si", 0.283, 0.7714, 0.4272], ["Si", 0.4843, 0.9858, 0.4224], ["Si", 0.7883, 0.2708, 0.4317], ["Si", 0.5382, 0.5316, 0.4253], ["Si", 0.728, 0.7474, 0.4186], ["Si", 0.1297, 0.3668, 0.3795], ["Si", 0.3745, 0.1277, 0.3793], ["Si", 0.1307, 0.8726, 0.3867], ["Si", 0.3802, 0.6233, 0.3846], ["Si", 0.6392, 0.3752, 0.3872], ["Si", 0.8817, 0.117, 0.3897], ["Si", 0.6217, 0.8848, 0.3771], ["Si", 0.8727, 0.622, 0.3809], ["Si", 0.9952, 0.2444, 0.3415], ["Si", 0.2475, 0.9977, 0.3399], ["Si", 0.003, 0.7511, 0.3419], ["Si", 0.2516, 0.5032, 0.3411], ["Si", 0.507, 0.2567, 0.3415], ["Si", 0.7571, 0.0069, 0.3403], ["Si", 0.4975, 0.7488, 0.3389], ["Si", 0.7497, 0.4976, 0.3394], ["Si", 0.125, 0.125, 0.2971], ["Si", 0.375, 0.375, 0.2971], ["Si", 0.125, 0.625, 0.2971], ["Si", 0.375, 0.875, 0.2971], ["Si", 0.625, 0.125, 0.2971], ["Si", 0.875, 0.375, 0.2971], ["Si", 0.625, 0.625, 0.2971], ["Si", 0.875, 0.875, 0.2971], ["Si", 0.0, 0.0, 0.2547], ["Si", 0.25, 0.25, 0.2547], ["Si", 0.0, 0.5, 0.2547], ["Si", 0.25, 0.75, 0.2547], ["Si", 0.5, 0.0, 0.2547], ["Si", 0.75, 0.25, 0.2547], ["Si", 0.5, 0.5, 0.2547], ["Si", 0.75, 0.75, 0.2547], ["Si", 0.125, 0.375, 0.2122], ["Si", 0.375, 0.125, 0.2122], ["Si", 0.125, 0.875, 0.2122], ["Si", 0.375, 0.625, 0.2122], ["Si", 0.625, 0.375, 0.2122], ["Si", 0.875, 0.125, 0.2122], ["Si", 0.625, 0.875, 0.2122], ["Si", 0.875, 0.625, 0.2122], ["Si", 0.0, 0.25, 0.1698], ["Si", 0.25, 0.0, 0.1698], ["Si", 0.0, 0.75, 0.1698], ["Si", 0.25, 0.5, 0.1698], ["Si", 0.5, 0.25, 0.1698], ["Si", 0.75, 0.0, 0.1698], ["Si", 0.5, 0.75, 0.1698], ["Si", 0.75, 0.5, 0.1698], ["Si", 0.125, 0.125, 0.1273], ["Si", 0.375, 0.375, 0.1273], ["Si", 0.125, 0.625, 0.1273], ["Si", 0.375, 0.875, 0.1273], ["Si", 0.625, 0.125, 0.1273], ["Si", 0.875, 0.375, 0.1273], ["Si", 0.625, 0.625, 0.1273], ["Si", 0.875, 0.875, 0.1273], ["Si", 0.9959, 0.003, 0.0825], ["Si", 0.2473, 0.252, 0.0854], ["Si", 0.9952, 0.5057, 0.086], ["Si", 0.2502, 0.7502, 0.0863], ["Si", 0.4982, 0.0008, 0.086], ["Si", 0.7484, 0.249, 0.0808], ["Si", 0.503, 0.4964, 0.0828], ["Si", 0.751, 0.7497, 0.084], ["Si", 0.1102, 0.3701, 0.0458], ["Si", 0.3745, 0.1287, 0.044], ["Si", 0.1318, 0.8788, 0.0439], ["Si", 0.3665, 0.6178, 0.0433], ["Si", 0.6264, 0.3791, 0.035], ["Si", 0.869, 0.1184, 0.0347], ["Si", 0.6182, 0.8711, 0.0437], ["Si", 0.88, 0.6323, 0.0401], ["Si", 0.977, 0.2752, 0.9971], ["Si", 0.2729, 0.987, 0.0018], ["Si", 0.0373, 0.7365, 0.0005], ["Si", 0.2158, 0.5067, 0.0044], ["Si", 0.5117, 0.2225, 0.9978], ["Si", 0.7106, 0.0048, 0.9955], ["Si", 0.4687, 0.7682, 0.0039], ["Si", 0.7799, 0.494, 0.9949], ["O", 0.2015, 0.5425, 0.8192], ["O", 0.3991, 0.3917, 0.7613], ["Dy", 0.3343, 0.7123, 0.8444], ["In", 0.3068, 0.8939, 0.7745], ["O", 0.2204, 0.5515, 0.5429], ["O", 0.1868, 0.5446, 0.7006], ["Dy", 0.6733, 0.4847, 0.5198], ["O", 0.5556, 0.2731, 0.6641], ["O", 0.9212, 0.6126, 0.8867], ["O", 0.7498, 0.5688, 0.9527], ["O", 0.0555, 0.2397, 0.9567], ["O", 0.2705, 0.9703, 0.5392], ["Dy", 0.2494, 0.7617, 0.6832], ["In", 0.9073, 0.2935, 0.7259], ["O", 0.2864, 0.221, 0.7003], ["O", 0.0439, 0.1502, 0.5797], ["O", 0.3833, 0.254, 0.8581], ["O", 0.6519, 0.6071, 0.64], ["In", 0.0812, 0.0119, 0.5393], ["O", 0.5482, 0.0691, 0.8886], ["In", 0.6856, 0.1093, 0.6695], ["In", 0.4576, 0.0795, 0.8321], ["O", 0.6303, 0.7214, 0.745], ["O", 0.8659, 0.2397, 0.7929], ["In", 0.0882, 0.5351, 0.8803], ["O", 0.7562, 0.5438, 0.8178], ["Dy", 0.1676, 0.9166, 0.9024], ["O", 0.8429, 0.81, 0.6119], ["O", 0.3107, 0.7074, 0.7513], ["O", 0.532, 0.0498, 0.4659], ["In", 0.1713, 0.4954, 0.6006], ["O", 0.1071, 0.9418, 0.645], ["Dy", 0.0288, 0.2025, 0.8384], ["In", 0.5442, 0.8869, 0.9145], ["O", 0.0054, 0.9634, 0.4801], ["O", 0.4998, 0.4644, 0.5608], ["O", 0.3393, 0.429, 0.6265], ["O", 0.6211, 0.9597, 0.6274], ["O", 0.7638, 0.5006, 0.461], ["In", 0.7958, 0.615, 0.5973], ["O", 0.785, 0.8613, 0.7989], ["O", 0.379, 0.8837, 0.9902], ["In", 0.2861, 0.3639, 0.8161], ["O", 0.0245, 0.1536, 0.7001], ["O", 0.2272, 0.0376, 0.9566], ["O", 0.4664, 0.5359, 0.6892], ["O", 0.7927, 0.9521, 0.7054], ["Dy", 0.2544, 0.7527, 0.5382], ["In", 0.6503, 0.44, 0.678], ["O", 0.5169, 0.4729, 0.9032], ["O", 0.8748, 0.3799, 0.9836], ["O", 0.6104, 0.6628, 0.4323], ["O", 0.0144, 0.8081, 0.9566], ["O", 0.9921, 0.5796, 0.4731], ["O", 0.2235, 0.6839, 0.6182], ["O", 0.4655, 0.8877, 0.8129], ["O", 0.1973, 0.936, 0.7237], ["O", 0.2706, 0.4404, 0.9622], ["Dy", 0.1601, 0.1433, 0.6398], ["O", 0.6736, 0.4668, 0.7422], ["O", 0.9616, 0.4815, 0.7394], ["O", 0.7211, 0.924, 0.9518], ["O", 0.5226, 0.1102, 0.5523], ["In", 0.1341, 0.5985, 0.7616], ["O", 0.1566, 0.0981, 0.8763], ["O", 0.7956, 0.8154, 0.4565], ["O", 0.9838, 0.5811, 0.6114], ["O", 0.9723, 0.8949, 0.8764], ["In", 0.9878, 0.8616, 0.814], ["In", 0.0351, 0.7788, 0.6166], ["In", 0.0024, 0.525, 0.6753], ["O", 0.7345, 0.208, 0.7233], ["O", 0.1396, 0.2678, 0.7886], ["Dy", 0.9037, 0.2989, 0.6054], ["O", 0.0844, 0.3573, 0.636], ["In", 0.4909, 0.5756, 0.7534], ["O", 0.1256, 0.3502, 0.8733], ["O", 0.1882, 0.8432, 0.8257], ["O", 0.3458, 0.1133, 0.6204], ["O", 0.1255, 0.6184, 0.9882], ["O", 0.3411, 0.0884, 0.7772], ["O", 0.4314, 0.7626, 0.5688], ["O", 0.4969, 0.6226, 0.8167], ["O", 0.5057, 0.7161, 0.9571], ["O", 0.324, 0.272, 0.5462], ["O", 0.7804, 0.4208, 0.5743], ["Dy", 0.9925, 0.925, 0.7052], ["O", 0.1437, 0.1229, 0.4436], ["Dy", 0.8109, 0.6226, 0.7621], ["In", 0.678, 0.0749, 0.5102], ["O", 0.5068, 0.485, 0.4724], ["Dy", 0.7059, 0.5381, 0.8856], ["Dy", 0.9206, 0.7437, 0.5012], ["O", 0.7352, 0.2353, 0.4785], ["Dy", 0.6149, 0.8366, 0.6869], ["O", 0.2434, 0.7205, 0.4723], ["Dy", 0.4779, 0.1847, 0.7326], ["Dy", 0.7681, 0.0488, 0.768], ["Dy", 0.4543, 0.2737, 0.5971], ["Dy", 0.855, 0.7876, 0.9158], ["O", 0.0548, 0.82, 0.5514], ["O", 0.3113, 0.2817, 0.4634], ["O", 0.6632, 0.7584, 0.881], ["O", 0.7706, 0.6582, 0.5355], ["In", 0.6233, 0.7726, 0.8152], ["O", 0.3654, 0.8538, 0.8934], ["O", 0.4386, 0.2493, 0.9537], ["In", 0.1684, 0.13, 0.745], ["O", 0.993, 0.7225, 0.77], ["O", 0.9196, 0.3537, 0.4353], ["In", 0.3201, 0.4079, 0.6925], ["In", 0.7714, 0.97, 0.5857], ["Dy", 0.3679, 0.1184, 0.5076], ["Dy", 0.4372, 0.9452, 0.6001], ["O", 0.9879, 0.0191, 0.775], ["O", 0.381, 0.8854, 0.4376], ["Dy", 0.2269, 0.2303, 0.9247], ["O", 0.2441, 0.6311, 0.899], ["O", 0.0263, 0.729, 0.6832], ["In", 0.3918, 0.5686, 0.9358], ["O", 0.8064, 0.1331, 0.6207], ["O", 0.5537, 0.0144, 0.7121], ["O", 0.5937, 0.1626, 0.7926], ["O", 0.4313, 0.8034, 0.6566], ["O", 0.6159, 0.1188, 0.9844], ["Dy", 0.4532, 0.6118, 0.6139], ["In", 0.541, 0.2733, 0.8986], ["Dy", 0.6987, 0.3441, 0.8006], ["O", 0.6956, 0.3373, 0.8684], ["O", 0.8448, 0.3945, 0.6677], ["Dy", 0.3474, 0.4358, 0.5107]]}, "definitions": "The barrier for holes is the channel's valence edge less the insulator's, and that for electrons is the insulator's conduction edge less the channel's. By our own rule, the glass's valence edge passes over one filled level for every 20 anions, which in oxides usually puts it 0.2 to 0.7 eV under the highest, and with nitrogen can put it further. Its conduction edge passes over up to as many empty levels that are spread over fewer than ten atoms.", "run_times": ["r²SCAN and HSE06 on the channel's crystal in our DFT code (8 atoms): 26 s on 16 vCPUs (Intel Xeon).", "melt, quench and vibrations of the glass with PET-MAD, 6 runs (105 atoms): 1,313 to 1,738 s each on 4 vCPUs (AMD EPYC, Intel Xeon).", "r²SCAN relaxation of the glass in our DFT code, 6 runs (105 atoms): 130 to 475 s each on 16 vCPUs (AMD EPYC, Intel Xeon).", "levels of the glass in our DFT code, once with HSE06 and twice with dielectric-dependent PBE0, 6 runs (105 atoms): 298 to 578 s each on 16 vCPUs (AMD EPYC, Intel Xeon).", "melt and quench of the insulator on the channel with PET-MAD, 10 runs (219 atoms): 497 to 1,605 s each on 16 vCPUs (AMD EPYC, Intel Xeon).", "r²SCAN relaxation of the stack in our DFT code, 10 runs (219 atoms): 129 to 416 s each on 16 vCPUs (AMD EPYC, Intel Xeon)."]}